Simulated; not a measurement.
{"formula": "AgCd2GaSe4", "space_group": "I-42m", "property": "large polarons", "method": {"name": "r²SCAN+rVV10, by Fröhlich's model and Feynman's solution of it, from the band masses, the Born charges and the vibrations at Γ, with the response to a field in r²SCAN", "program": "dft", "known_error": "In our tests on six simple semiconductors and halides, the electrons' coupling lay within 20% of the value that follows from measurements in five (listed by Devreese, arXiv:cond-mat/0004497) and was half of it in CuCl (whose measured phonon we took from memory), and holes, edges of d or f bands and compounds of Pb, Bi or Po weren't tested."}, "notes": ["Spin–orbit coupling is left out. Where an edge is made of the levels of Se, other than s levels, it can change that carrier's mass severalfold, and the other values change with the mass.", "Masses are in electron masses, at the polar phonons' energy from each band edge, and α is the Fröhlich coupling. The model leaves out short-range forces, which can trap a carrier whatever its α.", "The remaining notes are on the crystal's structure and ground state.", "r²SCAN+rVV10 puts Cu's and Ag's filled d levels too high, so such a compound's gap is typically 0.6 to 1.1 eV too narrow, and can close."], "caution": "Some of these results are doubtful; see the notes after them.", "structure": {"cell": {"a": 6.056, "c": 11.52}, "sites": [["Ag", "2a", 0, 0, 0], ["Cd", "4d", 0, 0.5, 0.25], ["Ga", "2b", 0, 0, 0.5], ["Se", "8i", 0.2333, 0.2333, 0.383]], "relaxed_in": "r²SCAN+rVV10", "starting_structure": "a calculated one from the Alexandria database"}, "values": {"electron_frohlich_coupling": 0.317, "electron_polaron_binding_meV": 7.9, "electron_polaron_mass_m_e": 0.1, "hole_frohlich_coupling": 0.753, "hole_polaron_binding_meV": 19, "hole_polaron_mass_m_e": 0.57, "mean_longitudinal_polar_phonon_meV": 25}, "ground_state": {"method": "r²SCAN+rVV10", "program": "dft", "energy_above_hull_meV_per_atom": 2, "magnetic_order": "none"}, "notes_on_the_results": {"notes": ["ε∞ is 7.06 and ε₀ is 10.2, and 1/ε∞ − 1/ε₀, as a mean over directions, is 0.0433. The longitudinal polar modes that screen most lie between 16 and 32 meV.", "Electrons, at Γ: the conductivity mass is 0.097, and α uses ⟨√m⟩² = 0.095. Summed over the polar modes, α is 0.32, and with a mean phonon of 25 meV the length √(ħ/2mω) is 40.1 Å. The polaron is bound by 7.9 meV, and its mass is 0.10.", "Holes, at Γ: the conductivity mass is 0.47, and α uses ⟨√m⟩² = 0.53. Summed over the polar modes, α is 0.75, and with a mean phonon of 25 meV the length √(ħ/2mω) is 17.1 Å. The polaron is bound by 18.8 meV, and its mass is 0.57. With the band's anisotropy, the coupling adds to the polaron's mass, to first order, as α = 1.10 would in a round band. By direction and band, the masses run from about 0.10 to 1.3 or more, so one mass stands for them only roughly.", "Each band within 0.12 eV of an edge is calculated out to 0.4 Å⁻¹ from it, and interpolated smoothly between the calculated directions. The conductivity mass is from the carriers' mean squared speed in those bands, by Boltzmann's weights. Their kT is set to two fifths of the phonons' energy, so that a parabolic band's current would be carried at that energy.", "For the coupling and the range of masses, a band is taken as a parabola in each direction, which understates α and the polaron's mass where it flattens further out. Where it doesn't reach the phonons' energy, the parabola is fitted where it comes nearest to that, and is rough. In the coupling, a split-off band counts by its Boltzmann factor at 300 K, or is left out if it's over 0.04 eV away and flat in some direction. A polaron's mass is the conductivity mass times the factor that Feynman's whole solution gives for the ellipsoid that best fits its band.", "With so narrow a calculated gap, ε∞ and a light band's mass can be far off, and the polarons' values with them."]}, "run_times": {"this_property": ["r²SCAN+rVV10 finite-difference Γ-point phonons with their ground state (8 atoms, 5×5×5 k-mesh): 1.7 min on 16 vCPUs (AMD EPYC).", "r²SCAN DFPT permittivity and Born charges with their ground state (8 atoms, 5×5×5 k-mesh, 10×10×10 k-mesh for the field's response in a reduced basis): 5.2 min on 16 vCPUs (AMD EPYC).", "r²SCAN+rVV10 single point with band energies, 2 runs (8 atoms, 5×5×5 k-mesh): 47 s (bands at 49 k-points) and 1.8 min (bands at 169 k-points) on 4 vCPUs.", "Together these used 2.0 vCPU-hours."]}}